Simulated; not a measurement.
{"formula": "NbPdAl", "space_group": "Cmcm", "property": "plasma frequency and Fermi velocity", "method": {"name": "r²SCAN", "program": "The DFT code and BoltzTraP2 26.3.1", "known_error": "In our tests on 28 metals, its plasma frequencies missed the measured ones by 13% in the median and were mostly too high, most of all in the magnets Fe and FeSn, at 1.7 and 2.6 times the measured."}, "notes": ["BoltzTraP2 interpolated the bands from 910 irreducible k-points. The sums over the Fermi surface are at 300 K, without spin–orbit coupling. The plasma frequency is Drude's, unscreened. All electrons are taken to have one mean free path λ, which isn't calculated. Correlations that make electrons heavier are left out."], "structure": {"cell": {"a": 3.436, "b": 13.23, "c": 4.106}, "sites": [["Nb", "4c", 0, 0.2481, 0.25], ["Pd", "4c", 0, 0.9224, 0.25], ["Al", "4c", 0, 0.5769, 0.25]], "relaxed_in": "r²SCAN", "starting_structure": "a calculated one from the Alexandria database"}, "values": {"plasma_frequency_eV": 5.55, "rms_fermi_velocity_1e5_m_per_s": 5.77, "resistivity_times_mean_free_path_1e-16_ohm_m2": 10.1, "lowest_plasma_frequency_eV": 4.0, "highest_plasma_frequency_eV": 6.38, "resistivity_times_mean_free_path_along_best_axis_1e-16_ohm_m2": 7.8, "resistivity_times_mean_free_path_along_worst_axis_1e-16_ohm_m2": 17.2}, "ground_state": {"method": "r²SCAN", "program": "dft", "energy_above_hull_meV_per_atom": 52, "magnetic_order": "none"}, "notes_on_the_results": {"notes": ["The plasma frequency is 6.38 eV along c, 5.97 along a and 4.00 along b, with a root mean square of 5.55. On their own k-mesh, these sums have 0.55 states per eV and atom at the Fermi level.", "The resistivity times λ is 7.80 × 10⁻¹⁶ Ω m² along c, 8.99 along a and 17.2 along b, with a harmonic mean of 10.1."]}, "run_times": {"this_property": ["r²SCAN single point with band energies, 3 runs (6 atoms, 450 k-points): from 7 s (bands at 156 k-points) to 17 s (bands at 320 k-points) on 4 vCPUs, summing to 35 s.", "r²SCAN single point with band energies, 2 runs (6 atoms, 450 k-points): 7 s (bands at 375 k-points) and 9 s (bands at 910 k-points) on 16 vCPUs.", "BoltzTraP2, band interpolation and Boltzmann transport, 3 runs (6 atoms, 5 bands): from 6 s (156 irreducible k-points) to 13 s (910 irreducible k-points) on 4 vCPUs, summing to 30 s.", "Together these used 8.6 vCPU-minutes."]}}